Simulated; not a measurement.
{"material": "amorphous La₂Sr₂O₅ on GaN", "family": "amorphous insulators on GaN and silicon carbide", "design": {"channel": "GaN", "host": "Sr", "guest": "La", "share": 0.5, "nitrogen": 0}, "what": "one cell of amorphous La₂Sr₂O₅", "formula": "La22Sr22O55", "method": "Quenched from the melt with the learned potential PET-MAD, which also gave the vibrations, and relaxed with its cell in r²SCAN (our DFT code). The gap with vibrations is from one snapshot, so its difference from the gap at rest is noisy. A gap is at Γ. It passes over one filled level for every 20 anions, and up to as many empty ones that are spread over fewer than ten atoms. The optical permittivity is from r²SCAN in VASP.", "check_against_measurements": {"summary": "Barriers for holes were compared with 18 photoemission values from three groups, mostly of simple oxides on GaN. A change of insulator within one group's values was 0.63 eV off, against 1.03 eV for predicting no change, but among the metal oxides alone it was hardly better than predicting no change. Barriers for electrons failed the same check (1.6 eV off, no better than no change), and oxynitrides, the interface's own dipole and the other properties are unchecked.", "properties": {"barrier for holes": {"bar": "missed, with an error in a change of 0.63 eV, where 0.5 was allowed and predicting no change gives 1.03", "least_change_taken_as_resolved": "0.65 eV"}}, "failed": {"barrier for electrons": "an error in a change of 1.63 eV, against a bar of 0.50 and 1.60 for predicting no change"}}, "known_limit": "Against 12 measured cases on GaN and SiC, ten of this method's conduction edges were within about 0.8 eV, as often high as low. MgO's was about 3 eV too low, and that of an oxide of Al and Ti 1.5 eV too high. So a change in the barrier for electrons between insulators was no better than predicting none.", "caveats": ["By our own rule, a cell is partly crystallised if its cations' strongest Bragg peak is over half a perfect crystal's. Glassy ones have 0.15 to 0.4 of it, and some lie between.", "The hybrid's gaps of these glasses can miss those of real films by about 2 eV either way. Silica's is 9.9 eV against a measured 8.9 (Afanas'ev and Stesmans, 2000), and MgO's barriers on GaN are 2.3 eV for holes and 0.1 for electrons, against a measured 1.2 and 2.8 (Supardan and colleagues, 2019)."], "quench_ps": 14.1, "partly_crystallised": false, "density_g_cm3": 4.948, "optical_permittivity_zz": 3.619, "gap_ev": {"r2scan": 2.984, "hse06": 3.912, "dielectric_dependent_pbe0": 4.858, "dielectric_dependent_pbe0_with_vibrations": 4.674}, "cations": {"La": {"anions_around": 5.682, "median_bond_angstrom": 2.419}, "Sr": {"anions_around": 5.091, "median_bond_angstrom": 2.486}}, "largest_force_left_ev_angstrom": 0.052, "structure_from_learned_potential": {"lattice_angstrom": [[12.529, 0.0, 0.0], [0.0, 12.529, 0.0], [0.0, 0.0, 12.529]], "sites_fractional": [["La", 0.7804, 0.4633, 0.6539], ["La", 0.3277, 0.8199, 0.0004], ["La", 0.4589, 0.3662, 0.1724], ["Sr", 0.2913, 0.9025, 0.4282], ["Sr", 0.7435, 0.9848, 0.7397], ["O", 0.9204, 0.0272, 0.1942], ["O", 0.9113, 0.0839, 0.9548], ["La", 0.9687, 0.1893, 0.1096], ["O", 0.573, 0.6735, 0.8882], ["O", 0.8617, 0.3771, 0.5129], ["O", 0.2129, 0.984, 0.5819], ["O", 0.3133, 0.5428, 0.4548], ["O", 0.46, 0.3057, 0.7726], ["La", 0.2265, 0.1616, 0.6094], ["O", 0.3069, 0.4789, 0.1851], ["O", 0.6162, 0.8746, 0.6214], ["O", 0.7944, 0.6475, 0.6825], ["O", 0.6762, 0.7904, 0.102], ["Sr", 0.2368, 0.3953, 0.3521], ["O", 0.1809, 0.0086, 0.2886], ["Sr", 0.0221, 0.9614, 0.593], ["O", 0.5504, 0.5297, 0.2484], ["La", 0.9736, 0.7044, 0.693], ["O", 0.9239, 0.3897, 0.7515], ["La", 0.395, 0.4351, 0.5731], ["O", 0.7991, 0.4944, 0.2706], ["Sr", 0.2373, 0.8501, 0.7237], ["La", 0.1665, 0.654, 0.4846], ["O", 0.9472, 0.7962, 0.1149], ["O", 0.245, 0.3565, 0.6747], ["Sr", 0.787, 0.8276, 0.4998], ["O", 0.3181, 0.245, 0.2233], ["O", 0.0793, 0.4856, 0.4318], ["Sr", 0.0955, 0.04, 0.9012], ["O", 0.6952, 0.9402, 0.3574], ["Sr", 0.4836, 0.7341, 0.6861], ["La", 0.2045, 0.3492, 0.0976], ["Sr", 0.0908, 0.1605, 0.3576], ["O", 0.0445, 0.8745, 0.7721], ["O", 0.6034, 0.4181, 0.5683], ["La", 0.5357, 0.4643, 0.8456], ["O", 0.0752, 0.3199, 0.2295], ["O", 0.7588, 0.5806, 0.0334], ["Sr", 0.8176, 0.6741, 0.1834], ["La", 0.5704, 0.627, 0.0872], ["La", 0.7407, 0.1138, 0.2792], ["Sr", 0.5472, 0.1428, 0.0188], ["O", 0.3823, 0.2617, 0.0126], ["La", 0.5761, 0.8775, 0.9381], ["O", 0.3067, 0.758, 0.5764], ["O", 0.8893, 0.2153, 0.3345], ["La", 0.5822, 0.0028, 0.4933], ["O", 0.8352, 0.9937, 0.5668], ["O", 0.1377, 0.178, 0.0337], ["O", 0.664, 0.1787, 0.4542], ["O", 0.5924, 0.0448, 0.8574], ["O", 0.1054, 0.5873, 0.6562], ["Sr", 0.4114, 0.1786, 0.3826], ["Sr", 0.2383, 0.5586, 0.7913], ["Sr", 0.4299, 0.0404, 0.7607], ["O", 0.4535, 0.9829, 0.3637], ["O", 0.4324, 0.7451, 0.1337], ["O", 0.0385, 0.1642, 0.5578], ["O", 0.2437, 0.2346, 0.4504], ["O", 0.9816, 0.7814, 0.5243], ["La", 0.633, 0.403, 0.3766], ["Sr", 0.9869, 0.4607, 0.9145], ["La", 0.0834, 0.8758, 0.2227], ["Sr", 0.0601, 0.398, 0.6101], ["O", 0.443, 0.9778, 0.0502], ["O", 0.2236, 0.7236, 0.8866], ["O", 0.4157, 0.8614, 0.8261], ["Sr", 0.3651, 0.6313, 0.2815], ["O", 0.1708, 0.9106, 0.0514], ["O", 0.4551, 0.1267, 0.5875], ["O", 0.6762, 0.0365, 0.1186], ["O", 0.9491, 0.6413, 0.8716], ["O", 0.1794, 0.4225, 0.9219], ["La", 0.5898, 0.2492, 0.6508], ["La", 0.8253, 0.9402, 0.0573], ["La", 0.7646, 0.6755, 0.8774], ["Sr", 0.8289, 0.2483, 0.8492], ["O", 0.4591, 0.3632, 0.3922], ["O", 0.4213, 0.5478, 0.718], ["O", 0.2011, 0.7571, 0.3222], ["O", 0.6309, 0.2756, 0.2189], ["O", 0.5536, 0.4456, 0.0254], ["O", 0.7509, 0.1755, 0.6899], ["La", 0.2919, 0.2817, 0.8534], ["La", 0.9392, 0.4052, 0.3427], ["O", 0.758, 0.8592, 0.8881], ["La", 0.8493, 0.1813, 0.5298], ["Sr", 0.2831, 0.0802, 0.1281], ["Sr", 0.7372, 0.4062, 0.1055], ["Sr", 0.5528, 0.9032, 0.2132], ["O", 0.2501, 0.1077, 0.801], ["Sr", 0.0515, 0.7763, 0.9489], ["O", 0.8881, 0.3275, 0.0202], ["O", 0.6869, 0.383, 0.7949]]}, "structure_after_r2scan": {"lattice_angstrom": [[12.722, 0.024, -0.078], [0.024, 12.502, 0.517], [-0.078, 0.517, 12.394]], "sites_fractional": [["La", 0.7731, 0.4594, 0.6549], ["La", 0.3254, 0.8278, 0.9995], ["La", 0.4647, 0.3766, 0.172], ["Sr", 0.2859, 0.8993, 0.4265], ["Sr", 0.7467, 0.9805, 0.7399], ["O", 0.9265, 0.0257, 0.1989], ["O", 0.9171, 0.0856, 0.9594], ["La", 0.9826, 0.1881, 0.1059], ["O", 0.5804, 0.7012, 0.8931], ["O", 0.8485, 0.3787, 0.5078], ["O", 0.209, 0.9848, 0.5689], ["O", 0.3106, 0.5457, 0.4528], ["O", 0.4556, 0.2659, 0.7778], ["La", 0.2239, 0.159, 0.602], ["O", 0.3071, 0.484, 0.1824], ["O", 0.6225, 0.8653, 0.6283], ["O", 0.7977, 0.6467, 0.6742], ["O", 0.6785, 0.7976, 0.1218], ["Sr", 0.234, 0.399, 0.3528], ["O", 0.1777, 0.0086, 0.2853], ["Sr", 0.0227, 0.9581, 0.5846], ["O", 0.5478, 0.5319, 0.2528], ["La", 0.9758, 0.7012, 0.6904], ["O", 0.9152, 0.3812, 0.7503], ["La", 0.4018, 0.4372, 0.5707], ["O", 0.7974, 0.4881, 0.2701], ["Sr", 0.2369, 0.8609, 0.7286], ["La", 0.1585, 0.6496, 0.4846], ["O", 0.9471, 0.7991, 0.1174], ["O", 0.2476, 0.3483, 0.6611], ["Sr", 0.785, 0.8264, 0.5054], ["O", 0.3349, 0.2403, 0.2013], ["O", 0.0771, 0.4803, 0.4295], ["Sr", 0.0914, 0.0391, 0.8993], ["O", 0.6896, 0.9467, 0.3623], ["Sr", 0.4899, 0.7336, 0.7155], ["La", 0.2156, 0.3573, 0.0901], ["Sr", 0.0864, 0.1536, 0.357], ["O", 0.0451, 0.8723, 0.7696], ["O", 0.6042, 0.4147, 0.568], ["La", 0.5163, 0.4251, 0.8611], ["O", 0.0821, 0.3196, 0.2227], ["O", 0.7603, 0.5923, 0.0381], ["Sr", 0.8202, 0.6736, 0.1891], ["La", 0.5787, 0.6339, 0.0894], ["La", 0.7393, 0.1182, 0.2796], ["Sr", 0.546, 0.1517, 0.0091], ["O", 0.393, 0.3208, 0.987], ["La", 0.5808, 0.8846, 0.9478], ["O", 0.2743, 0.7379, 0.602], ["O", 0.8891, 0.2167, 0.3335], ["La", 0.5778, 0.0004, 0.4989], ["O", 0.8378, 0.9901, 0.5689], ["O", 0.1504, 0.1865, 0.0183], ["O", 0.6651, 0.18, 0.4555], ["O", 0.6024, 0.0511, 0.8555], ["O", 0.0903, 0.5717, 0.6608], ["Sr", 0.4104, 0.1766, 0.3791], ["Sr", 0.2431, 0.5765, 0.7798], ["Sr", 0.4279, 0.0561, 0.775], ["O", 0.4507, 0.9776, 0.3675], ["O", 0.4405, 0.7544, 0.1295], ["O", 0.0382, 0.1682, 0.5577], ["O", 0.2414, 0.223, 0.4322], ["O", 0.9859, 0.782, 0.5137], ["La", 0.6379, 0.3932, 0.3797], ["Sr", 0.9897, 0.455, 0.9026], ["La", 0.0793, 0.8763, 0.2232], ["Sr", 0.054, 0.3914, 0.6127], ["O", 0.4396, 0.9938, 0.0413], ["O", 0.2247, 0.7253, 0.8942], ["O", 0.4152, 0.8684, 0.8302], ["Sr", 0.365, 0.6328, 0.2765], ["O", 0.1666, 0.9121, 0.0504], ["O", 0.4599, 0.1175, 0.5878], ["O", 0.6753, 0.0477, 0.1172], ["O", 0.9484, 0.6401, 0.8734], ["O", 0.1776, 0.425, 0.906], ["La", 0.5917, 0.239, 0.6548], ["La", 0.8251, 0.9452, 0.0652], ["La", 0.7651, 0.6797, 0.8712], ["Sr", 0.821, 0.2397, 0.8567], ["O", 0.4567, 0.3592, 0.3991], ["O", 0.427, 0.5377, 0.728], ["O", 0.2022, 0.7573, 0.3215], ["O", 0.6306, 0.2786, 0.2217], ["O", 0.5695, 0.4569, 0.0316], ["O", 0.7563, 0.1735, 0.6918], ["La", 0.2755, 0.2798, 0.8455], ["La", 0.9411, 0.4012, 0.339], ["O", 0.7638, 0.8597, 0.8989], ["La", 0.849, 0.1818, 0.532], ["Sr", 0.2812, 0.0744, 0.1302], ["Sr", 0.7447, 0.4075, 0.103], ["Sr", 0.5537, 0.9086, 0.2186], ["O", 0.2425, 0.101, 0.7972], ["Sr", 0.0507, 0.7694, 0.9527], ["O", 0.8889, 0.3235, 0.0193], ["O", 0.6757, 0.3677, 0.8012]]}, "run_times": ["r²SCAN and HSE06 on the channel's crystal in our DFT code (4 atoms): 11 s on 16 vCPUs (Intel Xeon).", "melt, quench and vibrations of the glass with PET-MAD, 6 runs (99 atoms): 923 to 1,396 s each on 4 vCPUs (AMD EPYC, Intel Xeon).", "r²SCAN relaxation of the glass in our DFT code, 6 runs (99 atoms): 155 to 805 s each on 16 vCPUs (AMD EPYC, Intel Xeon).", "levels of the glass in our DFT code, once with HSE06 and twice with dielectric-dependent PBE0, 6 runs (99 atoms): 366 to 593 s each on 16 vCPUs (AMD EPYC).", "melt and quench of the insulator on the channel with PET-MAD, 10 runs (276 atoms): 1,069 to 6,337 s each on 16 vCPUs (AMD EPYC).", "r²SCAN relaxation of the stack in our DFT code, 10 runs (366 atoms): 748 to 1,651 s each on 16 vCPUs (Intel Xeon)."]}